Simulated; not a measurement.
{"formula": "TaSe2", "space_group": "P6_3/mmc", "property": "band gap", "method": {"name": "HSE06, without phonons or spin–orbit coupling", "program": "dft", "known_error": "In our one test on a magnet of a 4d or 5d metal HSE06's gap was about 2 eV wider than the measured one, and in 44 magnetic insulators of 3d metals it missed by 0.7 eV on average."}, "notes": ["Whether the gap is direct is judged in the zone of the magnetic cell, which is 4 times as large as the crystal's primitive cell and folds its bands.", "HSE06 with spin–orbit coupling isn't set up here for magnets.", "Spin–orbit coupling, which is left out, may change this gap.", "An atomic sphere holds only a third to three quarters of a 4d or 5d ion's spin.", "The remaining notes are on the crystal's structure and ground state.", "The ground state's band edges weren't searched for again with spin–orbit coupling, so its gap with that may be too wide. The ground state's two gaps alone don't show whether spin–orbit coupling has inverted the bands.", "The magnetic orders were compared without spin–orbit coupling, which is strong on Ta, and can change which is lowest.", "r²SCAN+rVV10 can choose the wrong magnetic order, or give one to a crystal that really has none."], "caution": "Some of these results are doubtful; see the notes after them.", "structure": {"cell": {"a": 3.45, "c": 13.07}, "sites": [["Ta", "2c", "1/3", "2/3", 0.25], ["Se", "4f", "1/3", "2/3", 0.6224]], "relaxed_in": "r²SCAN+rVV10", "starting_structure": "a calculated one from the Materials Project"}, "values": {"band_gap_eV": 0.47, "gap_type": "indirect", "least_direct_gap_eV": 0.57, "band_gap_with_spin_orbit_eV": null, "sizes_of_the_largest_moments_within_atomic_spheres_μB": {"Ta": 0.45}}, "measured": ["Measured: band gap 0 eV (2H, a metal, no gap)."], "ground_state": {"method": "r²SCAN+rVV10", "program": "dft", "energy_above_hull_meV_per_atom": 0, "band_gap_eV": 0.16, "band_gap_with_spin_orbit_eV": 0.08, "magnetic_order": "antiferromagnetic"}, "notes_on_the_results": {"notes": ["HSE06's result is from a start with a U on the d or f orbitals (but none in the result), which ends 1 meV per atom below the usual start, with no atom moved.", "HSE06 can hold up moments and open a false gap in a compound of a 4d or 5d metal that is really a metal, as many ruthenates and molybdates are.", "The remaining notes are on the crystal's structure and ground state.", "In its magnetic order, a distortion shifts atoms by up to 0.02 Å, which is averaged out in the structure that is given.", "Calculated moments can open a gap as narrow as this crystal's in one that is really a metal, as r²SCAN's do in TaSe₂, though a real gap may also be wider."]}, "run_times": {"this_property": ["HSE06 single point with band energies, 3 runs (24 atoms, 12 k-points, spin-polarised): from 5.4 min (bands at 4 k-points) to 8.5 min (bands at 7 k-points) on 32 vCPUs (AMD EPYC), summing to 21 min.", "PBEsol+U single point (24 atoms, 6 k-points, spin-polarised): 22 s on 4 vCPUs (AMD EPYC).", "HSE06 single point (24 atoms, 12 k-points, spin-polarised): 7.8 min on 16 vCPUs (AMD EPYC).", "Together these used 13 vCPU-hours."]}}